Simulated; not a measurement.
{"formula": "KNaPb2Br6", "space_group": "R3", "property": "refractive index and optical absorption", "method": {"name": "r²SCAN with spin–orbit coupling, by independent particles, with the shift that would give HSE06's gap without the coupling, and without excitons, local fields or phonons", "program": "dft", "known_error": "In our tests it missed 15 measured gaps of compounds of Tl, Pb or Bi by 0.4 eV on average, mostly too low, and eight refractive indices were 4% too high."}, "notes": ["Each transition is smeared by 0.1 eV, which limits how well an onset is placed.", "If this is a halide perovskite, its gap with the coupling is far too narrow: in our tests by 0.5 eV with germanium, and in static cubic cells by 1.1 to 2.1 with tin and 1.5 with lead.", "The remaining notes are on the crystal's structure and ground state.", "Without spin–orbit coupling, the gap in r²SCAN+rVV10 of a halide of Tl or Pb is typically about 10% too narrow.", "With spin–orbit coupling a gap in r²SCAN+rVV10 is usually too narrow, so it needn't be nearer the real one than the gap without."], "structure": {"cell": {"a": 7.727, "c": 20.344}, "sites": [["K", "3a", 0, 0, 0], ["Na", "3a", 0, 0, 0.4893], ["Pb", "3a", 0, 0, 0.2902], ["Pb", "3a", 0, 0, 0.7974], ["Br", "9b", -0.0048, 0.3108, 0.8886], ["Br", "9b", 0.0274, 0.6336, 0.057]], "relaxed_in": "r²SCAN+rVV10", "starting_structure": "a calculated one from the Alexandria database"}, "values": {"refractive_index_at_long_wavelengths": 2.05, "electronic_permittivity": 4.21, "refractive_index_at_589_nm": 2.21, "refractive_index_at_589_nm_by_polarisation": {"across c": 2.22, "along c": 2.2}, "birefringence_at_long_wavelengths": 0.01, "birefringence_at_589_nm": 0.012, "abbe_number": null, "onset_of_direct_absorption_at_1_per_μm_eV": 2.48, "onset_above_band_gap_eV": 0.04, "onset_of_direct_absorption_at_10_per_μm_eV": 3.19, "direct_absorption_at_589_nm_per_μm": 0, "efficiency_of_an_ideal_solar_cell_0.5_μm_thick_by_direct_absorption_percent": 12.0}, "ground_state": {"method": "r²SCAN+rVV10", "program": "dft", "energy_above_hull_meV_per_atom": 51, "magnetic_order": "none"}, "notes_on_the_results": {"notes": ["Every transition is moved up by 0.33 eV, which without the coupling would make the least direct gap 3.54 eV, as in HSE06. The coupling narrows r²SCAN's least direct gap by 1.08 eV, to 2.13 eV, which the shift makes 2.46 eV. It narrows r²SCAN's band gap by 1.06 eV, and the same change turns the 3.50 eV in HSE06 into 2.44 eV.", "The polarisations' onsets lie close together: their spread, from where one reaches 1 per μm to where all do, is 0.04 eV.", "Up to 9 eV, the mean ε₂, smoothed by 0.1 eV, has peaks of 3.1 at 3.6 eV and 5.1 at 4.4 eV.", "The mean index rises by 0.1920 from 656 to 486 nm, for an Abbe number of 6.3, which doesn't count, since the crystal absorbs at or near those wavelengths.", "Sunlight (AM1.5G) offers 7.0 mA/cm² above the band gap of 2.44 eV, of which a film 500 nm thick on a mirror, with no reflection at its front, absorbs 6.1. With only the radiative loss of a perfect absorber with that gap, a film's efficiency would be 12.0%.", "Without the coupling, by the same functional and shift, absorption would reach 1 per μm at 3.54 eV, which is 0.04 eV above its band gap of 3.50 eV; the index at 589 nm would be 2.09; the Abbe number would be 13.3; a film's efficiency would be 1.0%."]}, "run_times": {"this_property": ["r²SCAN single point, 2 runs (10 atoms): 11 s (3×3×3 k-mesh) and 20 s (5×5×5 k-mesh) on 4 vCPUs (Intel Xeon).", "r²SCAN single point with band energies, 4 runs (10 atoms, 3×3×3 k-mesh): from 13 s (bands at 9 k-points) to 31 s (bands at 55 k-points) on 4 vCPUs (Intel Xeon), summing to 88 s.", "HSE06 single point with band energies (10 atoms, 16 k-points, bands at 2 k-points): 39 s on 16 vCPUs (Intel Xeon).", "r²SCAN+SOC single point with band energies (10 atoms, 3×3×3 k-mesh, with a search for the band edges over many further k-points): 9 s on 16 vCPUs (AMD EPYC).", "r²SCAN+SOC single point with independent-particle optics (10 atoms, 4×4×4 k-mesh, 12×12×12 k-mesh for the optics, 208 bands): 4.4 min on 16 vCPUs (AMD EPYC).", "r²SCAN single point with independent-particle optics (10 atoms, 4×4×4 k-mesh, 12×12×12 k-mesh for the optics, 104 bands): 2.1 min on 16 vCPUs (Intel Xeon).", "r²SCAN single point with independent-particle optics (10 atoms, 4×4×4 k-mesh, 104 bands, k·p interpolation between the k-points): 57 s on 4 vCPUs (Intel Xeon).", "Together these used 2.2 vCPU-hours."]}}